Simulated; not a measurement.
{"material": "amorphous Hf₅₇Ta₄₃ oxide", "family": "amorphous high-κ oxides", "design": {"base": "Hf", "second": "Ta", "second_percent": 43, "third": null, "third_percent": 0, "fourth": null, "fourth_percent": 0, "nitrogen": 0}, "nominal_atomic_percent": {"Hf": 17.73, "O": 68.9, "Ta": 13.37}, "method": "One cell of this glass, which learned potentials quenched from the melt and DFT then relaxed. One cell's values scatter about the glass's. Springs kept the hot anions from pairing. So fast a quench leaves more disorder than a real glass has, and the composition may really crystallise or unmix. VASP then calculated the cells in r²SCAN+rVV10 at one k-point, without spin. A cell counts as relaxed if no force is over 0.15 eV/Å. A learned potential proposes how the ions follow a strain or a field, and directions in which it slides are pinned. That can leave one cell's modulus a fifth too high. The moduli are Voigt's averages, an upper bound. Neighbours are counted within 1.32 times the cation's usual distance to its three nearest anions, and their means are over the cations. The mean bond length averages each kind of bond's median. The formation energy is from the elements' crystals and molecules, whose runs had their own cutoff and k-meshes, with no correction. The electrons' responses are plain r²SCAN's. The spectrum is of independent electrons on a finer mesh, with the empty bands raised by HSE06's shift. Tauc's line is fitted where α is 30,000 to 200,000 per cm, and no gap is given where it ends well below the cells' lowest transitions. The index is at 633 nm, from ε∞ in a finite field, with that spectrum's dispersion.", "check_against_measurements": {"summary": "Against measurements on dense films and bulk glasses of oxides and oxynitrides, this method's mean error, and its root-mean-square error in a change, were: density 1% low and 5% (45 cases); Young's modulus 18% low and 21% (29 cases); index 1% high and 3% (34 cases); dielectric constant κ 3% low and 37% (76 cases); Tauc gap 13% low and 23% (31 cases, and 1 with no value). Over amorphous materials of all sorts, they were 1% high and 2% for 50 bond lengths, and 1% high and 13% for 53 coordination numbers. No formation energy or thermal conductivity was compared.", "properties": {"density": {"bar": "met", "least_change_taken_as_resolved": "12%"}, "Young's modulus": {"bar": "missed, with an error in a change of 21% (23% among films), against a bar of 11% and 64% for predicting no change", "least_change_taken_as_resolved": "26%"}, "refractive index": {"bar": "missed, with an error in a change of 4.1% among films, against a bar of 3.5% and 19% for predicting no change", "least_change_taken_as_resolved": "7%"}, "dielectric constant κ": {"bar": "missed, with an error in a change of 37% (45% among films), against a bar of 15% and 90% for predicting no change", "least_change_taken_as_resolved": "57%"}, "Tauc gap": {"bar": "missed, with an error in a change of 23%, against a bar of 9% and 39% for predicting no change", "least_change_taken_as_resolved": "26%"}, "mean bond length": {"bar": "missed, with an error in a change of 2.7% among films, against a bar of 2% and 22% for predicting no change", "least_change_taken_as_resolved": "4%"}, "mean coordination number": {"bar": "missed, with an error in a change of 13% (15% among films), against a bar of 10% and 69% for predicting no change", "least_change_taken_as_resolved": "17%"}}}, "atoms_in_the_cell": {"Hf": 18, "O": 66, "Ta": 12}, "density_g_per_cm3": 8.831, "youngs_modulus_gpa": 133.518, "mean_coordination": 6.333, "mean_bond_length_angstrom": 2.074, "formation_energy_ev_per_atom": -3.441, "static_dielectric_constant": 16.192, "refractive_index": 2.101, "tauc_gap_ev": 5.084, "bulk_modulus_gpa": 107.231, "shear_modulus_gpa": 51.652, "electronic_dielectric_constant": 4.266, "hse06_gap_between_levels_at_gamma_ev": 5.092, "failures": [], "structure_from_the_learned_potential": {"cubic_cell_side_angstrom": 10.701, "positions_angstrom": {"Hf": [[5.476, 5.532, 0.963], [8.289, 6.265, 2.735], [4.746, 1.113, 7.946], [0.094, 6.414, 0.014], [2.557, 3.772, 9.947], [6.06, 4.394, 4.488], [10.188, 8.263, 7.982], [2.872, 7.935, 2.0], [0.112, 10.658, 2.679], [7.66, 6.025, 9.32], [7.844, 9.788, 3.634], [8.873, 5.674, 5.91], [1.378, 5.511, 7.254], [8.421, 3.455, 0.602], [2.359, 2.525, 4.711], [8.209, 8.623, 0.59], [2.971, 0.706, 0.355], [0.423, 8.013, 4.611]], "O": [[8.192, 7.106, 7.346], [5.483, 9.811, 7.801], [6.416, 9.867, 0.58], [10.668, 6.953, 6.393], [0.798, 1.794, 3.3], [8.275, 4.647, 7.782], [10.444, 4.415, 6.525], [7.232, 8.991, 5.393], [2.003, 2.471, 0.857], [4.069, 4.466, 0.183], [3.676, 8.258, 8.9], [6.153, 1.771, 9.252], [2.832, 7.095, 6.635], [6.724, 8.181, 9.358], [9.026, 10.107, 1.889], [9.794, 6.519, 4.143], [7.493, 8.109, 2.6], [0.365, 1.561, 8.593], [3.4, 1.134, 3.679], [4.186, 9.718, 5.422], [1.626, 4.137, 3.354], [6.153, 2.339, 4.394], [10.085, 1.994, 1.088], [8.056, 3.818, 5.14], [3.189, 1.986, 9.245], [7.343, 6.638, 0.62], [9.685, 7.275, 1.476], [9.044, 2.127, 7.008], [0.863, 4.082, 8.678], [1.473, 9.25, 3.051], [9.395, 4.9, 9.985], [7.361, 6.091, 4.628], [6.651, 4.864, 2.516], [3.96, 6.12, 2.468], [0.765, 6.811, 8.796], [8.702, 9.645, 7.56], [2.96, 10.474, 7.626], [3.535, 9.583, 1.049], [6.024, 10.569, 3.453], [6.345, 0.972, 6.43], [1.995, 6.975, 3.829], [0.725, 9.339, 6.396], [1.082, 4.684, 0.594], [5.407, 7.52, 6.872], [4.731, 7.431, 0.613], [6.864, 4.389, 10.514], [0.382, 9.871, 8.918], [4.472, 0.006, 9.812], [3.899, 1.83, 6.135], [1.694, 7.349, 0.689], [2.378, 4.501, 5.724], [0.912, 0.036, 0.681], [5.618, 4.17, 6.568], [1.178, 1.495, 5.996], [8.607, 0.943, 4.335], [5.728, 5.817, 8.731], [8.767, 10.327, 10.113], [9.884, 9.456, 4.159], [4.096, 3.753, 3.844], [3.193, 4.957, 8.247], [9.001, 2.347, 9.657], [9.24, 7.607, 9.715], [7.339, 1.944, 1.313], [9.546, 4.366, 2.084], [4.567, 1.582, 1.175], [4.656, 5.927, 5.098]], "Ta": [[7.105, 8.81, 7.199], [9.742, 3.476, 8.197], [4.904, 0.745, 4.674], [0.604, 3.347, 1.956], [7.788, 1.969, 5.594], [3.855, 8.659, 6.974], [10.201, 0.713, 10.154], [3.148, 5.406, 4.075], [4.686, 5.611, 7.223], [5.009, 8.813, 10.09], [6.095, 1.055, 0.295], [1.174, 0.224, 7.346]]}}, "structure_relaxed_by_dft": {"cubic_cell_side_angstrom": 10.659, "positions_angstrom": {"Hf": [[5.47, 5.509, 0.957], [8.278, 6.24, 2.726], [4.731, 1.125, 7.909], [0.101, 6.397, 0.017], [2.537, 3.772, 9.918], [6.045, 4.363, 4.458], [10.147, 8.227, 7.947], [2.908, 7.908, 1.993], [0.097, 10.629, 2.69], [7.632, 6.002, 9.269], [7.801, 9.745, 3.609], [8.85, 5.647, 5.885], [1.367, 5.486, 7.223], [8.357, 3.455, 0.646], [2.348, 2.521, 4.705], [8.167, 8.589, 0.579], [2.945, 0.72, 0.339], [0.447, 7.989, 4.586]], "O": [[8.161, 7.086, 7.318], [5.438, 9.763, 7.788], [6.373, 9.808, 0.576], [10.62, 6.921, 6.367], [0.797, 1.802, 3.308], [8.238, 4.634, 7.744], [10.408, 4.381, 6.497], [7.192, 8.949, 5.359], [1.985, 2.467, 0.862], [4.062, 4.448, 0.186], [3.622, 8.212, 8.857], [6.13, 1.782, 9.21], [2.793, 7.055, 6.582], [6.702, 8.145, 9.308], [8.989, 10.069, 1.867], [9.774, 6.492, 4.127], [7.452, 8.072, 2.582], [0.351, 1.569, 8.589], [3.371, 1.128, 3.647], [4.173, 9.684, 5.386], [1.624, 4.14, 3.371], [6.142, 2.313, 4.377], [10.034, 1.996, 1.121], [8.04, 3.793, 5.115], [3.156, 1.984, 9.2], [7.32, 6.605, 0.609], [9.658, 7.267, 1.475], [8.995, 2.098, 7.005], [0.853, 4.069, 8.659], [1.48, 9.229, 3.044], [9.36, 4.873, 9.956], [7.334, 6.061, 4.614], [6.677, 4.803, 2.487], [4.006, 6.103, 2.481], [0.771, 6.79, 8.761], [8.679, 9.622, 7.507], [2.955, 10.448, 7.597], [3.537, 9.545, 1.0], [5.989, 10.535, 3.384], [6.32, 0.929, 6.395], [1.996, 6.941, 3.778], [0.758, 9.288, 6.369], [1.084, 4.676, 0.601], [5.371, 7.489, 6.846], [4.704, 7.394, 0.606], [6.831, 4.363, 10.447], [0.369, 9.84, 8.89], [4.452, 0.025, 9.762], [3.881, 1.834, 6.095], [1.71, 7.311, 0.702], [2.41, 4.476, 5.73], [0.896, 0.038, 0.695], [5.618, 4.122, 6.546], [1.157, 1.509, 5.989], [8.604, 0.939, 4.285], [5.698, 5.793, 8.704], [8.682, 10.288, 10.054], [9.838, 9.404, 4.148], [4.097, 3.733, 3.806], [3.173, 4.953, 8.237], [8.945, 2.339, 9.657], [9.209, 7.579, 9.677], [7.304, 1.92, 1.335], [9.513, 4.386, 2.092], [4.538, 1.585, 1.169], [4.661, 5.9, 5.087]], "Ta": [[7.07, 8.785, 7.179], [9.698, 3.46, 8.194], [4.882, 0.734, 4.633], [0.599, 3.339, 1.964], [7.772, 1.943, 5.567], [3.814, 8.625, 6.94], [10.131, 0.709, 10.132], [3.144, 5.388, 4.058], [4.67, 5.57, 7.187], [4.965, 8.786, 10.039], [6.065, 1.042, 0.289], [1.164, 0.233, 7.331]]}}, "run_times": ["melt and quench on the learned potential PET-MAD-S 1.6, 6 runs (96 to 103 atoms): 4,277 to 9,391 s each on 4 vCPUs (AMD EPYC, Intel Xeon).", "r²SCAN+rVV10 relaxation in VASP, 6 runs (96 to 103 atoms): 281 to 1,161 s each on 16 vCPUs (AMD EPYC, Intel Xeon).", "r²SCAN response to a field in VASP, 4 runs (96 to 103 atoms): 1,291 to 2,095 s each on 16 vCPUs (AMD EPYC, Intel Xeon).", "r²SCAN+rVV10 force constants in VASP, 4 runs (96 to 103 atoms): 570 to 940 s each on 16 vCPUs (AMD EPYC, Intel Xeon).", "r²SCAN+rVV10 elastic constants in VASP, 6 runs (96 to 103 atoms): 937 to 2,119 s each on 16 vCPUs (AMD EPYC, Intel Xeon).", "HSE06 levels in VASP, 4 runs (96 to 103 atoms): 231 to 431 s each on 16 vCPUs (AMD EPYC, Intel Xeon).", "r²SCAN optical spectrum in VASP, 4 runs (96 to 103 atoms): 669 to 1,282 s each on 16 vCPUs (AMD EPYC, Intel Xeon)."]}